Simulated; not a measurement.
{"formula": "LuMnInSe3", "space_group": "Cmcm", "property": "electric field gradients and quadrupole couplings", "method": {"name": "r²SCAN+rVV10", "program": "dft", "known_error": "In our tests on 74 crystals, none a known magnet or with a U, 83 quadrupole couplings lay typically 10% from the measured ones, but small ones can be far off, and in four salts with nearly degenerate d orbitals Fe's Mössbauer splittings were mostly 1.6 to 3 times too large."}, "notes": ["The gradients are for atoms at rest. Vzz is the tensor's principal value of largest size. A coupling is the size of eQVzz/h, for the isotope's tabulated quadrupole moment Q (Stone, IAEA, INDC(NDS)-0833, 2021). A site's number counts its element's sites in the structure's order.", "Spin–orbit coupling is left out, which can move the gradients at and beside Lu and In. In our tests it moved some heavy elements' by next to nothing, and Bi's in Bi₂Se₃ by over half.", "The gradients are those of the magnetic state, whose order, uneven filling of the orbitals or slight distortion can give a site a gradient or an asymmetry that the structure's symmetry forbids. Where it makes a site's atoms differ, the largest is given. An NQR line leaves out the hyperfine field of that order, which would split it.", "The remaining notes are on the crystal's structure and ground state.", "Without a U, the gap in r²SCAN+rVV10 of a compound with moments on an open d shell can be several times too narrow.", "r²SCAN+rVV10 can choose the wrong magnetic order, or give one to a crystal that really has none."], "structure": {"cell": {"a": 4.031, "b": 14.093, "c": 10.789}, "sites": [["Lu", "4a", 0, 0, 0], ["Mn", "4c", 0, 0.4501, 0.25], ["In", "4c", 0, 0.7429, 0.25], ["Se", "4c", 0, 0.0606, 0.25], ["Se", "8f", 0, 0.3664, 0.049]], "relaxed_in": "r²SCAN+rVV10", "starting_structure": "a calculated one from the Open Quantum Materials Database"}, "values": {"sites": {"Lu": {"Vzz_1e21_V_per_m2": 9.23, "asymmetry": 0.2, "isotope": "175Lu", "quadrupole_coupling_size_MHz": 779, "highest_NQR_line_MHz": 166}, "Mn": {"Vzz_1e21_V_per_m2": -4.04, "asymmetry": 0.04, "isotope": "55Mn", "quadrupole_coupling_size_MHz": 32.3, "highest_NQR_line_MHz": 9.68}, "In": {"Vzz_1e21_V_per_m2": 1.76, "asymmetry": 0.48, "Vzz_axis": "along c", "isotope": "115In", "quadrupole_coupling_size_MHz": 32.8, "highest_NQR_line_MHz": 5.36}, "Se1": {"Vzz_1e21_V_per_m2": -4.59, "asymmetry": 0.04}, "Se2": {"Vzz_1e21_V_per_m2": 6.02, "asymmetry": 0.14}}}, "ground_state": {"method": "r²SCAN+rVV10", "program": "dft", "energy_above_hull_meV_per_atom": 64, "magnetic_order": "antiferromagnetic"}, "notes_on_the_results": {"notes": ["By Löwdin's projections, In's p orbital along the axis of Vzz holds 0.29 electrons, and the two across it 0.34 each on average. These counts move charge from anions to cations, so they compare only between sites with like neighbours, and to about 0.03 electron. In our tests an imbalance of under 0.2 electron followed the gradient poorly."]}, "run_times": {"this_property": ["r²SCAN+rVV10 single point with electric field gradients (24 atoms, 72 k-points, spin-polarised): 84 s on 16 vCPUs (Intel Xeon).", "r²SCAN+rVV10 single point (24 atoms, 72 k-points, spin-polarised): 1.9 min on 16 vCPUs (Intel Xeon).", "Together these used 54 vCPU-minutes."]}}